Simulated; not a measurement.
{"material": "amorphous Ge₁₈Te₅₂S₃₀", "nominal_atomic_percent": {"Ge": 18.0, "S": 30.0, "Te": 52.0}, "how_its_cells_were_made": "A learned potential (a NEP) cooled 6 melts of about 100 atoms (starting temperature 1200 K) at 0.7 K/ps, under 0.3 GPa, and another, PET-MAD, annealed them. VASP, in r²SCAN+rVV10 without spin, then relaxed each glass's atoms and volume at 0 K. The melts were cooled under a load, which was chosen to bring six trial glasses near their measured densities. So fast a quench leaves more disorder than a real glass has, and the composition may really crystallise or unmix.", "caution": "Some of these results are doubtful; see the notes after them.", "cell": "Number 5 of 5. One cell's values scatter about the glass's.", "atoms_in_the_cell": {"Ge": 18, "S": 30, "Te": 52}, "structure": {"method": "A learned potential's quench, last relaxed in r²SCAN+rVV10 by our DFT code.", "cubic_cell_side_angstrom": 14.841, "positions_angstrom": {"Ge": [[0.6, 12.72, 8.97], [7.72, 3.52, 11.36], [12.05, 12.91, 3.86], [10.24, 12.28, 6.12], [2.75, 0.35, 7.66], [14.18, 7.17, 6.63], [1.57, 9.67, 7.48], [9.71, 3.96, 8.59], [12.72, 5.4, 9.3], [14.82, 14.11, 5.88], [7.92, 7.94, 5.15], [1.74, 9.08, 4.12], [6.01, 14.41, 3.27], [9.31, 0.77, 9.62], [6.75, 11.37, 5.23], [4.69, 8.74, 5.98], [10.28, 12.83, 9.59], [10.69, 7.08, 7.1]], "S": [[3.15, 8.08, 7.43], [11.41, 7.22, 9.19], [1.18, 0.02, 9.26], [8.11, 12.94, 6.0], [9.2, 1.83, 11.56], [8.2, 13.67, 9.63], [6.0, 6.95, 5.78], [11.65, 3.45, 9.53], [7.55, 9.78, 3.87], [12.24, 7.68, 5.61], [11.21, 10.96, 4.65], [11.21, 14.2, 5.52], [14.67, 8.59, 8.34], [8.38, 5.14, 9.92], [0.92, 10.54, 5.56], [10.71, 11.3, 8.08], [9.02, 8.56, 7.0], [2.2, 13.89, 5.92], [5.7, 10.46, 6.97], [3.96, 9.27, 3.93], [10.71, 11.71, 11.46], [10.02, 4.99, 6.63], [14.29, 13.22, 3.87], [14.01, 5.12, 7.5], [11.36, 14.76, 9.32], [2.36, 11.32, 8.75], [13.88, 12.71, 7.39], [11.54, 13.11, 1.77], [5.17, 12.47, 4.09], [8.69, 2.06, 7.93]], "Te": [[0.97, 6.65, 4.66], [6.18, 8.9, 14.22], [2.02, 3.6, 2.27], [13.81, 5.75, 11.56], [4.81, 6.17, 10.64], [4.77, 3.73, 3.11], [0.67, 10.16, 2.0], [4.6, 6.25, 1.99], [4.25, 0.06, 1.31], [14.2, 11.73, 11.04], [1.5, 11.55, 12.74], [4.28, 3.25, 13.95], [9.4, 2.54, 2.52], [6.83, 9.51, 10.15], [12.9, 10.8, 14.54], [7.58, 12.6, 13.01], [4.23, 13.42, 10.83], [13.49, 1.61, 3.21], [5.09, 3.03, 10.79], [8.03, 4.49, 13.77], [7.68, 7.28, 1.45], [1.78, 0.87, 2.53], [11.64, 4.52, 0.41], [6.92, 11.89, 0.74], [4.4, 8.93, 11.14], [10.16, 7.81, 0.19], [7.6, 3.51, 4.42], [5.19, 3.58, 7.9], [5.92, 1.24, 5.23], [4.35, 6.04, 13.93], [8.32, 8.86, 12.58], [12.39, 0.9, 0.15], [13.03, 8.51, 13.04], [14.06, 1.75, 6.06], [0.79, 13.52, 14.68], [2.81, 12.34, 1.49], [7.94, 1.93, 0.29], [5.85, 14.76, 12.57], [13.37, 4.37, 2.57], [9.19, 6.2, 3.71], [1.66, 3.18, 10.85], [1.85, 5.94, 10.72], [2.59, 2.95, 7.24], [14.31, 6.82, 0.08], [8.3, 13.95, 2.12], [12.95, 3.04, 13.27], [10.6, 10.4, 1.19], [1.44, 3.01, 13.62], [1.78, 8.24, 0.31], [13.39, 14.36, 12.73], [5.09, 14.28, 8.34], [10.61, 13.55, 13.04]]}}, "density": {"method": "The volume that VASP's r²SCAN+rVV10 gave after the learned potential's quench.", "known_error": "It was about 4% under the measured density in 32 chalcogenide glasses and films.", "g_per_cm3": 4.52}, "thermal_conductivity": {"method": "Calculated by the harmonic theory of Allen and Feldman, in r²SCAN+rVV10 without spin, by our plane-wave PAW DFT code. That relaxed the cell's atoms again at its volume, to 0.003 eV/Å, and found its force constants by perturbation theory, at 300 eV and Γ. They were interpolated to 4×4×4 wavevectors. The long-ranged forces of the Born charges are left out in this cell, where the filled and empty levels at that k-point, which may be a defect's, lie within 0.5 eV, and the levels there are smeared by 0.05 eV. A mode's diffusivity sums its couplings to the others by the heat flux, and we gave that sum's delta function a Gaussian's standard deviation of 0.39 meV, which is four spacings of the lower half of the modes. The modes have Bose–Einstein statistics, and the structure is frozen at every temperature. Anharmonicity, the long free paths of sound waves, any electrons' heat and a film's interfaces are left out.", "known_error": "It usually reads low, and it failed its check on changes. For about 35 chalcogenide glasses and films at room temperature, it gave a median of about 0.75 of the measured value, and 0.6 to 1.15 for eight in ten. Most bulk selenides read about 0.7, as did Ge₂Sb₂Te₅, the best-measured film, while one laboratory's films and two Te-rich glasses mostly read high. It followed the changes among bulk Ge–Ga–Se glasses, but among like tellurides it did worse than assuming none. Other temperatures are unchecked, and many such glasses soften or crystallise below 600 K.", "at_300_k_w_per_m_k": 0.143, "along_x_y_and_z_at_300_k_w_per_m_k": [0.168, 0.139, 0.123], "by_temperature_w_per_m_k": {"100 K": 0.13, "150 K": 0.137, "200 K": 0.14, "250 K": 0.142, "300 K": 0.143, "400 K": 0.144, "500 K": 0.145, "600 K": 0.145}}, "notes_on_the_results": {"caution": ["Some or all of this glass's cells have partly unmixed, into domains about as wide as a cell. So the values can depend on the cell's size, and needn't be a uniform glass's. "], "remarks": ["One melt gave no relaxation. The relaxation stalled."]}, "run_times": ["r²SCAN+rVV10 relaxation, perturbation theory and Allen–Feldman sums in our DFT code (100 atoms): 896 s on 16 vCPUs (AMD EPYC)."]}